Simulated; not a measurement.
{"formula": "LaPd3", "space_group": "Pm-3m", "property": "optical response and colour of a metal", "method": {"name": "r²SCAN", "program": "dft", "known_error": "In our tests on 21 metals, its reflectance near 633 nm missed the measured one by 4 percentage points in the median, but by 19 to 28 in copper, TiN and AuAl₂, and in an earlier test by 38 in VN."}, "notes": ["The spectrum is that of independent particles, without local fields or spin–orbit coupling. The free electrons' damping isn't calculated, but taken as 0.1 eV. The transitions between bands are smeared by 0.1 eV, and their lifetimes, which would smooth peaks and dips, are left out.", "A reflectance is a flat surface's at normal incidence, and the colour is that of its mirror reflection in daylight. They and ε are means over polarisations. The film is free-standing and has that mean ε, and the sunlight is AM1.5G. The sphere is far smaller than the wavelength, and a value for a range is a mean over photon energy.", "r²SCAN misplaces the f levels of La, so the transitions from or to them are unreliable.", "The lowest plasmon is taken as the first energy at which ε₁ rises through zero with an ε₂ under 2, or under 5 if that zero is sharp. The strongest peak of energy loss can lie far higher."], "caution": "The crystal's structure or ground state is in some doubt; see the notes after the results.", "structure": {"cell": {"a": 4.201}, "sites": [["La", "1a", 0, 0, 0], ["Pd", "3c", 0, 0.5, 0.5]], "relaxed_in": "r²SCAN", "starting_structure": "a measured one from the Crystallography Open Database"}, "values": {"unscreened_plasma_energy_of_free_electrons_eV": 4.61, "lowest_plasmon_eV": 1.08, "interband_onset_eV": 1.67, "width_of_clear_window_above_plasmon_eV": 0.59, "reflectance_percent": {"450 nm": 50, "550 nm": 52, "633 nm": 49, "650 nm": 48}, "permittivity_at_633_nm": {"ε1": 26, "ε2": 14}, "interband_ε2": {"0.5 eV": 0.0, "0.75 eV": 0.01, "1 eV": 0.05, "1.25 eV": 0.08, "1.5 eV": 0.11, "2 eV": 16, "3 eV": 19, "5 eV": 13}, "colour_CIELAB": {"L*": 77, "a*": -3, "b*": 1, "C*": 3}, "sunlight_absorbed_by_an_opaque_piece_percent": 53, "daylight_through_a_10_nm_film_percent": 17, "absorption_of_a_small_sphere_in_water_um2_per_um3": {"400 to 700 nm": 8.3, "700 to 1350 nm": 6.9}, "mean_interband_ε2_from_800_to_2500_nm": 0.05}, "ground_state": {"method": "r²SCAN", "program": "dft", "energy_above_hull_meV_per_atom": 0, "magnetic_order": "none"}, "notes_on_the_results": {"notes": ["With the transitions between bands, the lowest plasmon lies at 1.08 eV, where the mean ε₁ rises through zero and ε₂, with the free electrons' part, is 1.8.", "Up to 8 eV, the mean ε₂ of the transitions between bands has local peaks of 25 at 2.4 eV and 17 at 4.3 eV. It first reaches 1 at 1.67 eV. It stays under 1 from the plasmon up to 1.67 eV, which is a clear window of 0.59 eV.", "Between 0.5 and 5 eV, a small sphere of it in water absorbs with its most prominent peak at 1.00 eV, where its cross-section for each volume is 49 μm² per μm³ and ε is −3.2 + 2.2i. The sphere's plasmon needs ε₁ near −3.5 and a small ε₂.", "The remaining notes are on the crystal's structure and ground state.", "Learned potentials relaxed some other structures of this formula and put them higher, and DFT didn't calculate them, so one may still be lower."]}, "run_times": {"this_property": ["r²SCAN single point with independent-particle optics (4 atoms, 864 k-points, 50 empty bands): 5.2 min on 4 vCPUs (Intel Xeon)."]}}